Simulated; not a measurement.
{"formula": "C12H8Br2MnN4", "space_group": "Pnnm", "property": "band gap and magnetic moments under pressure", "method": {"name": "r²SCAN+rVV10, from cells of slightly less and more volume with the shape and atoms relaxed, at 0 K", "program": "dft", "known_error": "In our tests of r²SCAN on nine mostly stiff crystals without moments, the gap's dE/d ln V was on average 1.0 eV from the measured one and its dE/dP 7 meV per GPa, though a soft crystal's error per GPa can be many times that, and those tests say nothing of a magnet's slopes."}, "notes": ["The remaining notes are on the crystal's structure and ground state.", "Without a U, the gap in r²SCAN+rVV10 of a compound with moments on an open d shell can be several times too narrow.", "r²SCAN+rVV10 can choose the wrong magnetic order, or give one to a crystal that really has none."], "caution": "Some of these results are doubtful; see the notes after them.", "structure": {"cell": {"a": 7.034, "b": 27.016, "c": 3.757}, "sites": [["Mn", "2a", 0, 0, 0], ["C", "4g", -0.0037, 0.2032, 0], ["C", "4g", 0.0423, 0.1147, 0], ["C", "4g", 0.1221, 0.162, 0], ["C", "4g", 0.3201, 0.1669, 0], ["C", "4g", 0.3371, 0.0783, 0], ["C", "4g", 0.4273, 0.1239, 0], ["N", "4g", 0.1151, 0.7653, 0], ["N", "4g", 0.1474, 0.0737, 0], ["H", "4g", 0.1103, 0.8904, 0], ["H", "4g", 0.3848, 0.2031, 0], ["H", "4g", 0.418, 0.0442, 0], ["H", "4g", 0.4191, 0.8746, 0], ["Br", "4g", 0.2604, 0.4669, 0]], "relaxed_in": "r²SCAN+rVV10", "starting_structure": "a measured one from the Crystallography Open Database"}, "values": {"gap_slope_with_pressure_meV_per_GPa": null, "gap_slope_with_log_volume_eV": null, "least_direct_gap_slope_with_log_volume_eV": null, "log_moment_slope_with_log_volume": null, "hydrostatic_bulk_modulus_GPa": null}, "ground_state": {"method": "r²SCAN+rVV10", "program": "dft", "energy_above_hull_meV_per_atom": 280, "band_gap_eV": 1.66, "magnetic_order": "antiferromagnetic"}, "notes_on_the_results": {"notes": ["Under pressure the structure rearranges, with atoms moving by up to 0.22 Å, so the numbers that follow may be far off, and don't count as results. With 2% less and more volume (steps of 0.02 in ln V), and the shape and atoms relaxed, in the same magnetic order, the pressure changes by +0.16 and −0.14 GPa, which is a bulk modulus of 7.5 GPa. Each 1% of volume changes a by 0.74%, b by 0.03% and c by 0.23%. The r²SCAN+rVV10 gap changes by −66 meV when squeezed and by +50 meV when stretched. Those make no single slope. The squeezed side alone gives a dE/d ln V of 3.31 eV and the stretched side 2.49, and neither counts as a result. The least direct gap changes by −64 meV when squeezed and by +54 meV when stretched. Those make no single slope. The squeezed side alone gives a dE/d ln V of 3.18 eV and the stretched side 2.68, and neither counts as a result. The integral of the spin density's size, which is 0.18 μB per atom, changes by −0.07% when squeezed and by +0.06% when stretched, so d ln m/d ln V is 0.03.", "Its elastic constants didn't settle whether the structure is mechanically stable, and these results are for it with its symmetry kept.", "The remaining notes are on the crystal's structure and ground state.", "Its volume ends 5% smaller than in the measured structure from which it began. The calculation leaves out thermal and zero-point expansion."]}, "run_times": {"this_property": ["r²SCAN+rVV10 relaxation in a fixed cell, 6 runs (108 atoms, 32 k-points, spin-polarised): from 2.3 min (3 steps) to 6.3 min (7 steps) on 16 vCPUs (Intel Xeon), summing to 26 min.", "r²SCAN+rVV10 single point with band energies, 3 runs (108 atoms, 32 k-points, bands at 18 k-points, spin-polarised): 1.9 to 2.1 min each on 16 vCPUs (Intel Xeon), summing to 6.0 min.", "Together these used 8.6 vCPU-hours."]}}